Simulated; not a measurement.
{"formula": "Sc3Cu4Si4", "space_group": "Immm", "property": "surface energy and work function", "of": {"face": "(0 0 1)", "terminations": ["half a plane of Sc, with 2 Cu at 0.59 Å beneath it as cut", "half a plane of Sc, with ScSi2 at 1.65 Å beneath it as cut"]}, "method": {"name": "r²SCAN on a slab", "program": "dft", "known_error": "In our r²SCAN tests, work functions were 0.2 eV too low on average and up to 0.7 (37 faces of 16 crystals), and five elements' mean surface energies within 21% of measurement; compounds' are untested."}, "notes": ["The surface stress is rough: in our test on one face of a metal, it went from 0.8 to 1.9 N/m with the mesh and the thickness.", "The cut leaves half of one plane on each side, and a face that ends in a whole plane can have very different values.", "The cut breaks 27.8 Sc–Cu (2.84 to 3.23 Å), 15.9 Sc–Si (2.82 to 2.84 Å), 7.9 Cu–Si (2.36 Å) and 6.0 Sc–Sc (3.30 to 3.59 Å) bonds per nm², for the two new faces together.", "The slab's two sides differ, so its energy and stress are their means, and any pair of numbers is in the order of the terminations.", "The slab is bare and stoichiometric. A learned potential (PET-OMat) chose its cut and starting positions, from which r²SCAN relaxed it, with its middle held. A reconstruction may have been missed, and no other thickness was tried."], "values": {"mean_surface_energy_J_per_m2": 1.75, "work_function_eV": [3.57, 2.85], "mean_tensile_surface_stress_averaged_over_directions_N_per_m": 1.1, "outer_atoms_move_out_from_slab_middle_A": [{"Sc": -0.19}, {"Sc": -0.23}]}, "structure": {"cell": {"a": 3.941, "b": 6.388, "c": 13.025}, "sites": [["Sc", "2a", 0, 0, 0], ["Sc", "4j", 0.5, 0, 0.3735], ["Cu", "8l", 0, 0.3059, 0.3283], ["Si", "4h", 0, 0.1871, 0.5], ["Si", "4i", 0, 0, 0.2167]], "relaxed_in": "r²SCAN", "starting_structure": "a calculated one from the Materials Project", "slab": {"atoms": 44, "thickness_A": 13.0, "surface_cell": {"a": 7.51, "b": 7.51, "gamma": 63.3}}}, "ground_state": {"method": "r²SCAN", "program": "dft", "energy_above_hull_meV_per_atom": 0, "magnetic_order": "none"}, "notes_on_the_results": {"notes": ["Another cut of this face gives 1.83 J/m², as the mean of its two sides."]}, "run_times": {"this_property": ["The learned potential PET-OMat, first guess at the structure, which DFT may not use (11 atoms): 8 s on 4 vCPUs (AMD EPYC).", "The learned potential PET-OMat, screening and relaxations of candidate slabs, 3 runs (at most 112 atoms): from 40 s (1 face) to 3.3 min (13 faces) on 16 vCPUs, summing to 4.7 min.", "r²SCAN relaxation in a fixed cell, 4 runs (cell with vacuum, 5 steps): from 44 s (44 atoms, 25 k-points) to 93 s (55 atoms, 20 k-points) on 16 vCPUs (AMD EPYC), summing to 4.7 min.", "r²SCAN single point, 8 runs: from 35 s (22 atoms, 126 k-points, cell with vacuum) to 1.8 min (55 atoms, 48 k-points, cell with vacuum) on 16 vCPUs (AMD EPYC), summing to 8.9 min.", "Together these used 4.9 vCPU-hours.", "These runs were for 4 cuts of its faces together."]}}